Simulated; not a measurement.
{"formula": "ZnSO4·7H2O", "space_group": "P2_12_12_1", "property": "the elastic constants, and the bulk, shear and Young's moduli", "method": {"name": "small strains, starting from the crystal as relaxed in r²SCAN", "program": "VASP 6.6.1", "run_in": "r²SCAN", "as_run": ["VASP strained the relaxed crystal, in r²SCAN."], "in_general": "The cell is strained slightly along each independent direction, its atoms are relaxed, and the elastic constants are read from the stresses, in the ground state's own method and magnetic order. The moduli are Hill's means for a dense polycrystal at 0 K. They say how a perfect crystal gives at first, and nothing of when it yields or breaks. Our DFT code, VASP or ABINIT gives the forces and stresses, and our own scripts fit the constants to them. Outside our DFT code they also relax the atoms, and they correct VASP's stress for its cutoff.", "caveats": ["The moduli of chains, molecules or separate atoms can depend strongly on how dispersion forces are treated. In our tests on seven such crystals, rVV10 multiplied r²SCAN's bulk modulus by 1.0 to 2.1, most in a noble gas and least in those with hydrogen bonds."]}, "notes": ["VASP strained the relaxed crystal, in r²SCAN.", "The moduli of chains, molecules or separate atoms can depend strongly on how dispersion forces are treated. In our tests on seven such crystals, rVV10 multiplied r²SCAN's bulk modulus by 1.0 to 2.1, most in a noble gas and least in those with hydrogen bonds."], "values": {"bulk_modulus_in_GPa": 28, "shear_modulus_in_GPa": 12, "Young's_modulus_in_GPa": 31}, "structure": {"cell": {"a": 6.714, "b": 11.807, "c": 11.978}, "sites": [["Zn", "4a", 0.0406, 0.0825, 0.3957], ["H", "4a", -0.0115, 0.5175, 0.367], ["H", "4a", 0.019, 0.896, 0.5257], ["H", "4a", 0.0253, 0.6368, 0.888], ["H", "4a", 0.0499, 0.5658, 0.4833], ["H", "4a", 0.1035, 0.2684, 0.2799], ["H", "4a", 0.1296, 0.7661, 0.1969], ["H", "4a", 0.0935, 0.9042, -0.0027], ["H", "4a", 0.2247, 0.5822, 0.9385], ["H", "4a", 0.1657, 0.7791, 0.9661], ["H", "4a", 0.2001, 0.8799, 0.4448], ["H", "4a", 0.189, 0.4204, 0.7238], ["H", "4a", 0.1986, 0.9189, 0.7245], ["H", "4a", 0.2436, 0.5439, 0.6816], ["H", "4a", 0.2534, 0.9542, 0.2468], ["S", "4a", 0.0033, 0.2213, 0.822], ["O", "4a", 0.0005, 0.2439, 0.3328], ["O", "4a", 0.0162, 0.3468, 0.824], ["O", "4a", 0.064, 0.4998, 0.4347], ["O", "4a", 0.0687, 0.1744, 0.9295], ["O", "4a", 0.0713, 0.9189, 0.4533], ["O", "4a", 0.1079, 0.6303, 0.9551], ["O", "4a", 0.1349, 0.1775, 0.7306], ["O", "4a", 0.203, 0.6858, 0.7014], ["O", "4a", 0.1914, 0.0298, 0.2445], ["O", "4a", 0.1915, 0.8597, 0.9549], ["O", "4a", 0.2364, 0.5374, 0.1677]], "relaxed_in": "r²SCAN", "starting_structure": "a measured one from the Crystallography Open Database"}, "notes_on_the_results": {"notes": ["Elastic constants in GPa (atoms relaxed under strains of about 1%, x along a and y in the plane of a and b): C₁₁ = 41.6, C₁₂ = 22.6, C₁₃ = 22.5, C₂₂ = 43.6, C₂₃ = 20.5, C₃₃ = 36.5, C₄₄ = 11.8, C₅₅ = 11.1, C₆₆ = 19.0.", "A polycrystal, by Hill's mean: bulk modulus 28.0 GPa, shear modulus 11.7 GPa, Young's modulus 30.7 GPa, Poisson's ratio 0.32."]}, "run_times": {"this_calculation": ["The learned potential PET-OMat, finite-difference Hessian to precondition DFT's relaxation, 7 runs (108 atoms): 45 s to 2.3 min each on 4 vCPUs (AMD EPYC), summing to 14 min.", "VASP, r²SCAN relaxation in a fixed cell for the elastic constants, 7 runs (108 atoms, 24 k-points): from 42 min (3 steps) to 3.5 h (16 steps) on 32 vCPUs, summing to 17 h.", "Together these used 546 vCPU-hours."]}}